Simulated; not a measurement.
{"title": "HF splitting its H–F bond, from starts over InF and O, on fluorinated bixbyite In₂O₃(111), with 3.4 bridging F per nm², at site 2", "sort": "a cation's further halogenation", "process": "chemical etching, by neutral molecules or atoms in a vacuum, with no ions, light or solvent", "equation": "*InF + HF(g) → *InF–F + H (on 1 O)", "notation": "A star marks an atom that is bound to the rest of the solid, a dot a dangling bond, and (g) one molecule or atom in the gas. A cation is written with every halogen that touches it, shared ones included, and without its other anions, so that isn't its valence.", "surface": "fluorinated bixbyite In₂O₃(111), with 3.4 bridging F per nm².", "molecules": ["HF, hydrogen fluoride"], "series": [{"series": "A molecule parts over two of the surface's atoms (the proton's relay: none; the surface: fluorinated bixbyite In₂O₃(111), with 3.4 bridging F per nm²; the site: 2; the cation's halogens: F; the atoms to which its halves are drawn: In and O)", "what_changes": "the etchant", "here": "HF"}, {"series": "A molecule parts over two of the surface's atoms (the etchant: HF; the surface: fluorinated bixbyite In₂O₃(111), with 3.4 bridging F per nm²; the site: 2; the cation's halogens: F; the atoms to which its halves are drawn: In and O)", "what_changes": "the proton's relay", "here": "none"}, {"series": "A molecule parts over two of the surface's atoms (the etchant: HF; the proton's relay: none; the cation's halogens: F; the atoms to which its halves are drawn: a cation and O)", "what_changes": "the surface and its site", "here": "fluorinated bixbyite In₂O₃(111), with 3.4 bridging F per nm²; site 2, In and O"}], "method": {"slab": "The slab was cut from the bulk crystal, with 3 trilayers, of which the lowest is held. Some of the top layer's O were each exchanged for two F, at places that were sought with the learned potential PET-MAD and ranked in r²SCAN+rVV10. Its back has the same ending, which is held too. For this record DFT relaxed all but the 43 held atoms of the slab's 126 (In₄₈O₆₆F₁₂), in a periodic cell of 14.32 by 14.32 Å at 120° (1.78 nm²) that is 25 Å high. The cell's sides and the held atoms' places were set beforehand, with our DFT code, another plane-wave PAW code.", "dft": "Plane-wave PAW DFT in VASP 6.6.1, with a cutoff of 500 eV, the Γ point alone, Gaussian smearing of 0.01 eV and a dipole correction. Each gas is one molecule in a box, at the same cutoff. The PAW datasets are VASP's F_GW_new, H_GW, In_d and O_GW_new, whose projectors are applied in real space on slabs. Structures were converged on r²SCAN+rVV10's own forces, to 0.03 eV/Å unless a doubt says otherwise, by our optimiser, in which a learned potential only chooses the next point. Each energy is then a single point from a fresh start, with its total moment held at a whole number. Where a closed shell on a slab had orbitals that polarise easily, or a narrow gap, a start with opposed moments was tried too, and a triplet if that won, if the gap was narrow or, in r²SCAN+rVV10, if one atom had filled and empty levels close together. A molecule with a small gap was tried at other total moments. Other methods began from r²SCAN+rVV10's moments, and on a slab kept an open shell's total. The lowest state is given, and that search can miss a lower one. The values in HSE06-D3(BJ), rev-vdW-DF2 and RPBE are such single points on r²SCAN+rVV10's structures, and not those methods' own minima or saddles. RPBE has no dispersion term, so can put a state that dispersion binds, as it does a large adsorbed molecule, far too high. Short launches in RPBE start each run, seed its spins, and print the charges of r²SCAN+rVV10's orbitals, which they then hold still. Their energies and forces, of which VASP can warn, aren't used. HSE06's exact exchange is on VASP's coarser grid (PRECFOCK = Fast), which by an estimate puts about 1% of such cases off by 0.02 to 0.05 eV, or over 10% of a small value.", "search": "Paths were searched with the potential PET-MAD (PET-MAD-S 1.6, learned from r²SCAN without spin), with D3(BJ) added. From 5 choices of reacting atoms it relaxed 292 poses with the bonds half made, tried to climb from 13 of them to saddles, and drove the bonds from 30 other starts, and found 22 paths, repeats included. One of the lowest paths was then tried in DFT. A lower path, or another reaction altogether, may exist. Any barrier between the gas and the path's start wasn't searched for in DFT. Beside those counts, a second search from 25 new starts, with another learned potential, offered DFT two further paths.", "zero_point_terms": "They are harmonic, from the vibrations of 11 atoms at and around the reacting bonds, with all the others held. DFT's are from central differences of 0.03 Å, which soften the turning of an X–H, so that a free H₂'s or HF's reads up to about 200i cm⁻¹. "}, "known_errors": ["This sort of step hasn't been checked against measurements. Where 17 saddles from the same search were set against experiments, mostly for small molecules on silicon and metals, r²SCAN+rVV10's energy from the gas was off by 0.38 eV on average (70% of their mean size), and too low in 16. These checks, and any counts of repeated searches, are from calculations in our DFT code, another code. The quickest 26 of 28 steps that were searched afresh in both codes had the same sort of outcome, though in one a search found only a part of the path. Their r²SCAN+rVV10 barriers and other energies differed by a mean 0.018 eV (under 2%), and by at most 0.05 eV but for two reaction energies (0.13 and 0.28 eV), whose searches probably found different products. The other 2 weren't compared.", "In a random 44 steps with a whole barrier, a harder search from another seed moved that by a mean 0.04 eV (3%), and lowered no highest saddle by over 0.05 eV, but in two it found only a barrier 0.3 or 0.5 eV (5 or 48%) higher. Of eight with a partial or stray path, it lowered one by 1.05 eV (75% of those barriers' mean). Of 11 with no barrier, it gave a saddle in one. ", "Energies are electronic ones, extrapolated to no smearing, with no zero-point, thermal or entropy terms and no spin–orbit coupling. They hold for this slab and coverage, and the slab's size wasn't varied for this case."], "reacting_bonds": {"mechanism_searched": "The molecule's F goes to In. Its H is drawn towards O, but may end elsewhere.", "site_and_mechanism": "over two bonded atoms", "bonds_to_form": ["In103–F127"], "bonds_to_break": ["F127–H128"], "pairs_that_the_search_drew_together": ["O115–H128"], "bonds_free_to_break_or_stay": ["In103–O115"]}, "outcome": "No barrier was found along this path. DFT followed it downhill to the reacted state. It starts 0.18 eV below the reactants apart, with the gas's nearest atom 2.5 Å from one of the surface's. The gas can also stay whole, as the adsorbed complex, and the barrier from that is unknown.", "values": [{"quantity": "barrier from the path's start to its end", "definition": "No saddle was found, in r²SCAN+rVV10. The other methods didn't test that.", "eV": {"r²SCAN+rVV10": 0.0}}, {"quantity": "adsorption energy", "definition": "The energy of the adsorbed complex less that of the reactants apart. It's negative where the gas binds, before it reacts. Only places near the reacting sites were searched.", "eV": {"r²SCAN+rVV10": -1.14, "HSE06-D3(BJ)": -1.09, "rev-vdW-DF2": -0.94, "RPBE": -0.53}, "agreement": "The slab's 3 methods with dispersion agree on the sign, and span 0.20 eV, or 18% of r²SCAN+rVV10's value. RPBE, without dispersion, has the same sign as r²SCAN+rVV10.", "zero_point_term_to_add_eV": {"r²SCAN+rVV10": 0.05}}, {"quantity": "reaction energy", "definition": "The energy of the path's end less that of the reactants apart. It's negative where the step releases energy. The product is the minimum in which this path ends, and may not be the lowest.", "eV": {"r²SCAN+rVV10": -1.19, "HSE06-D3(BJ)": -1.09, "rev-vdW-DF2": -0.91, "RPBE": -0.46}, "agreement": "The slab's 3 methods with dispersion agree on the sign, and span 0.28 eV, or 24% of r²SCAN+rVV10's value. RPBE, without dispersion, has the same sign as r²SCAN+rVV10.", "zero_point_term_to_add_eV": {"r²SCAN+rVV10": 0.11}}], "notes": ["A separate search over sites and conformers found no product of this equation alone that lies more than 0.05 eV below this path's."], "states": {"about": "All of these are r²SCAN+rVV10's, unless a key names another method. An atom's number is its place in the cell, and a bonded neighbour is any atom within about 1.3 times the sum of the covalent radii, which at a saddle can be a mere contact. Energies count from the surface before the step, with any arriving gas far away. Stiff vibrations are the harmonic ones above 1300 cm⁻¹, of the atoms around the reacting bonds alone. A slab's gap and edges are those of the whole thin slab at its k-points, surface states and underside included, so they aren't the material's own. Where a molecule has no bound empty level, its LUMO is a state of its box. The dipole is the whole cell's, and is positive where its positive end is on top. Bader's charges are from VASP's smooth valence density, in basins that critic2 found, and in tests lay up to 0.23 e from those of our DFT code (about 6% of Si's, and 10% of H's). ", "in_order": [{"state": "the surface before the step", "is": "a minimum", "lengths_Å": {"In103–O115": 2.2}, "bonded_neighbours_Å": {"In103": "O112 2.15, O88 2.16, O115 2.20, O79 2.25, O93 2.27, F124 2.28", "O115": "In106 2.13, In108 2.14, In103 2.20"}, "bader_charges_e": {"In103": 1.97, "O115": -1.24}, "gap_eV": {"r²SCAN+rVV10": 1.73, "HSE06-D3(BJ)": 2.7}, "band_edges_from_the_vacuum_eV": {"r²SCAN+rVV10": {"highest_filled": -7.26, "lowest_empty": -5.52}, "HSE06-D3(BJ)": {"highest_filled": -7.98, "lowest_empty": -5.27}}, "dipole_e_Å": -0.01}, {"state": "the arriving gas", "is": "a molecule of HF", "lengths_Å": {"F127–H128": 0.92}, "stiff_vibrations_per_cm": [4055], "bonded_neighbours_Å": {"F127": "H128 0.92", "H128": "F127 0.92"}, "bader_charges_e": {"F127": -0.77, "H128": 0.77}, "homo_lumo_gap_eV": {"r²SCAN+rVV10": 9.72, "HSE06-D3(BJ)": 10.73}}, {"state": "the adsorbed complex", "is": "a minimum off the path, the lowest that was found with the gas whole, which may lie at another site", "energy_eV": -1.14, "lengths_Å": {"F127–H128": 1.1, "F127–In103": 2.17, "H128–F124": 1.18}, "stiff_vibrations_per_cm": [1689], "bonded_neighbours_Å": {"In103": "O112 2.10, O88 2.15, O115 2.18, O79 2.21, O93 2.33, F127 2.17", "F124": "H128 1.18, In110 2.12", "F127": "H128 1.10, In103 2.17", "H128": "F127 1.10, F124 1.18"}, "bader_charges_e": {"In103": 1.98, "F124": -0.77, "F127": -0.78, "H128": 0.75, "sum over the atoms from the gas": -0.03}, "gap_eV": {"r²SCAN+rVV10": 1.75, "HSE06-D3(BJ)": 2.72}, "dipole_e_Å": -0.16, "other_bonds_since_the_reactants": "F124–H128 formed, and In103–F124 parted"}, {"state": "the path's start", "is": "no minimum, but the point from which DFT's free relaxation began, as the potential's search placed it", "energy_eV": -0.18, "lengths_Å": {"In103–F127": 3.88, "F127–H128": 0.93, "O115–H128": 2.47, "In103–O115": 2.22}}, {"state": "the path's end", "is": "a minimum", "energy_eV": -1.19, "lengths_Å": {"In103–F127": 2.04, "F127–H128": 1.52, "O115–H128": 1.0, "In103–O115": 3.17}, "stiff_vibrations_per_cm": [3020], "bonded_neighbours_Å": {"In103": "F127 2.04, F124 2.48, O93 2.13, O88 2.14, O112 2.14, O79 2.29", "O115": "H128 1.00, In108 2.12, In106 2.12", "F127": "In103 2.04", "H128": "O115 1.00"}, "bader_charges_e": {"In103": 1.98, "O115": -1.31, "F127": -0.74, "H128": 0.68, "sum over the atoms from the gas": -0.06}, "gap_eV": {"r²SCAN+rVV10": 1.76, "HSE06-D3(BJ)": 2.73}, "dipole_e_Å": -0.2, "other_bonds_since_the_reactants": "In98–F124 formed"}]}, "structures": {"about": "Positions in Å of the reacting groups and the atoms that hold them, with the vacuum along +z. The minima and saddles are r²SCAN+rVV10's. The slab is periodic in its plane, so two bonded atoms may be printed a cell apart.", "the path's start": "O79 10.84 5.93 11.15; O88 9.02 7.46 12.50; O93 12.46 7.63 12.85; In103 10.66 6.36 13.37; In106 7.28 6.28 13.50; In108 8.96 2.97 13.51; O112 12.30 5.06 13.78; O115 8.98 5.07 14.03; F124 10.20 8.15 14.67; F127 10.15 5.60 17.14; H128 9.66 5.36 16.39", "the path's end": "O79 10.86 5.95 11.22; O88 9.07 7.35 12.72; O93 12.61 7.61 12.82; In103 10.90 6.50 13.45; In106 7.16 6.32 13.54; In108 8.87 2.76 13.47; O112 12.41 5.02 13.77; O115 8.39 4.71 14.17; F124 10.69 8.76 14.45; F127 10.09 6.11 15.28; H128 9.06 5.11 14.81"}, "run_times": ["search for the step's paths with the learned potential PET-MAD and D3(BJ), 2 runs (128 atoms): 2,670 to 5,438 s each on 16 vCPUs (AMD EPYC).", "starts for a second search with the learned potential PET-MAD and D3(BJ), 2 runs (128 atoms): 276 to 355 s each on 8 vCPUs (AMD EPYC, Intel Xeon).", "searches for saddles and their ends with a learned potential, and not DFT, 2 runs (128 atoms): 87 to 99 s each on one shared H100.", "single points on a second search's paths with the learned potential PET-MAD and D3(BJ), 2 runs (128 atoms): 62 to 111 s each on 4 vCPUs (AMD EPYC, Intel Xeon).", "r²SCAN+rVV10 relaxation in VASP, with the learned potential PET-MAD choosing the steps, 7 runs (126 to 128 atoms): 994 to 3,725 s each on 32 vCPUs (AMD EPYC, Intel Xeon).", "r²SCAN+rVV10 single point in VASP, after a rough start in RPBE, 9 runs (126 to 128 atoms): 619 to 1,047 s each on 32 vCPUs (AMD EPYC).", "r²SCAN+rVV10 relaxation of a molecule in VASP, with the learned potential PET-MAD choosing the steps (2 atoms): 112 s on 8 vCPUs (AMD EPYC).", "r²SCAN+rVV10 single point of a molecule in VASP, after a rough start in RPBE (2 atoms): 94 s on 8 vCPUs (AMD EPYC).", "r²SCAN+rVV10 search for saddles and their ends in VASP, with the learned potential PET-MAD choosing the steps, 2 runs (128 atoms): 3,049 to 51,676 s each on 32 vCPUs (AMD EPYC).", "search for the lowest product with the learned potential PET-MAD and D3(BJ), 2 runs (128 atoms): 300 to 336 s each on 16 vCPUs (Intel Xeon).", "rev-vdW-DF2 single point of a molecule in VASP, after a rough start in RPBE (2 atoms): 34 s on 8 vCPUs (AMD EPYC).", "RPBE single point of a molecule in VASP, after a rough start in RPBE (2 atoms): 20 s on 8 vCPUs (AMD EPYC).", "HSE06-D3(BJ) single point of a molecule in VASP, after a rough start in RPBE (2 atoms): 30 s on 8 vCPUs (AMD EPYC).", "rev-vdW-DF2 single point in VASP, after a rough start in RPBE, 5 runs (126 to 128 atoms): 610 to 769 s each on 16 vCPUs (AMD EPYC, Intel Xeon).", "RPBE single point in VASP, after a rough start in RPBE, 5 runs (126 to 128 atoms): 293 to 549 s each on 16 vCPUs (AMD EPYC, Intel Xeon).", "HSE06-D3(BJ) single point in VASP, after a rough start in RPBE, 5 runs (126 to 128 atoms): 1,670 to 2,316 s each on 32 vCPUs (AMD EPYC, Intel Xeon).", "r²SCAN+rVV10 force constants by finite differences in VASP, 5 runs (126 to 128 atoms): 10,785 to 21,851 s each on 32 vCPUs (AMD EPYC, Intel Xeon).", "r²SCAN+rVV10 force constants by finite differences in VASP (2 atoms): 263 s on 8 vCPUs (AMD EPYC)."]}